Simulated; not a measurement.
{"formula": "Nb3Mn8Si", "space_group": "P3m1", "property": "plasma frequency and Fermi velocity", "method": {"name": "r²SCAN", "program": "The DFT code and BoltzTraP2 26.3.1", "known_error": "In our tests on 28 metals, its plasma frequencies missed the measured ones by 13% in the median and were mostly too high, most of all in the magnets Fe and FeSn, at 1.7 and 2.6 times the measured."}, "notes": ["BoltzTraP2 interpolated the bands from 1352 irreducible k-points. The sums over the Fermi surface are at 300 K, without spin–orbit coupling, averaged over magnetic domains. The plasma frequency is Drude's, unscreened. All electrons are taken to have one mean free path λ, which isn't calculated. Correlations that make electrons heavier are left out.", "These are the figures of the magnetic order that is given, and can change much with that order.", "The remaining notes are on the crystal's structure and ground state.", "r²SCAN can give a metal moments that are too large, or that the real one lacks, and can choose the wrong order."], "caution": "The crystal's structure or ground state is in some doubt; see the notes after the results.", "values": {"plasma_frequency_eV": 1.17, "rms_fermi_velocity_1e5_m_per_s": 0.94, "resistivity_times_mean_free_path_1e-16_ohm_m2": 36.7, "lowest_plasma_frequency_eV": 1.16, "highest_plasma_frequency_eV": 1.19, "resistivity_times_mean_free_path_along_best_axis_1e-16_ohm_m2": 34.1, "resistivity_times_mean_free_path_along_worst_axis_1e-16_ohm_m2": 38.2}, "structure": {"cell": {"a": 4.924, "c": 7.883}, "sites": [["Nb", "1a", 0, 0, 0], ["Nb", "1a", 0, 0, 0.3704], ["Nb", "1b", "1/3", "2/3", 0.5158], ["Mn", "1c", "2/3", "1/3", 0.4266], ["Mn", "1c", "2/3", "1/3", 0.9322], ["Mn", "3d", 0.494, 0.506, 0.1792], ["Mn", "3d", 0.8375, 0.1625, 0.6861], ["Si", "1b", "1/3", "2/3", 0.8704]], "relaxed_in": "r²SCAN", "starting_structure": "a calculated one from the Materials Project"}, "ground_state": {"method": "r²SCAN", "program": "dft", "energy_above_hull_meV_per_atom": 150, "magnetic_order": "antiferromagnetic"}, "notes_on_the_results": {"notes": ["The plasma frequency is 1.16 eV in the ab plane and 1.19 along c, with a root mean square of 1.17. On their own k-mesh, these sums have 0.81 states per eV and atom at the Fermi level.", "The resistivity times λ is 38.2 × 10⁻¹⁶ Ω m² in the ab plane and 34.1 along c, with a harmonic mean of 36.7.", "The remaining notes are on the crystal's structure and ground state.", "A non-collinear magnetic order, of which none was calculated, is likely to be lower.", "In its magnetic order, a distortion strains the crystal by up to 1.0% and shifts atoms by up to 0.09 Å, which is averaged out in the structure that is given."]}, "run_times": {"this_property": ["r²SCAN single point with band energies, 15 runs (24 atoms, 288 k-points, spin-polarised): from 80 s (bands at 72 k-points) to 5.5 min (bands at 271 k-points) on 16 vCPUs (AMD EPYC), summing to 45 min.", "BoltzTraP2, band interpolation and Boltzmann transport, 4 runs (24 atoms, 24 bands): from 7 s (463 irreducible k-points) to 15 s (1,352 irreducible k-points) on 4 vCPUs (Intel Xeon), summing to 42 s.", "Together these used 12 vCPU-hours."]}}